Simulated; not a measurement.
{"formula": "TiZn3", "space_group": "Pm-3m", "property": "relaxed structure and formation energy", "method": {"name": "r²SCAN", "program": "dft", "known_error": "On alloys and other crystals with few anions or none in our tests, it missed measured formation enthalpies by 0.05 eV per atom and volumes by 1.5% on average."}, "notes": ["A learned potential took the relaxation's first steps, and DFT finished it. No distortion of lower symmetry was looked for, except any that an order of spins or orbitals brings, so the crystal may be unstable against one.", "The hull is built from a list of measured and predicted phases of these elements, in the same method. Most of those were relaxed by a learned potential and then loosely by DFT, which in a few left the potential's cell as it was.", "In our tests the cohesive energies of 22 transition metals missed by 0.4 eV per atom on average, and a compound carries its elements' errors in proportion.", "The states at the Fermi level are averaged over about 0.1 eV.", "The formation energy is relative to ω-Ti (lower in r²SCAN than its usual form) and hcp Zn."], "caution": "Some of these results are doubtful; see the notes after them.", "values": {"formation_energy_eV_per_atom": -0.225, "energy_above_hull_meV_per_atom": 1, "cohesive_energy_eV_per_atom": 2.5, "band_gap_eV": 0.0, "states_at_fermi_level_per_eV_per_atom": 0.62, "unenhanced_sommerfeld_coefficient_mJ_per_K2_per_mol_of_atoms": 1.47, "density_g_per_cm3": 6.95, "volume_Å3_per_atom": 14.58, "magnetic_order": "antiferromagnetic", "kind_of_order_is_decided_in_this_method": true, "net_moment_μB_per_formula_unit": 0.0, "dimensions_of_bonding": 3, "is_polar": false, "nearest_neighbours_Å": {"Ti–Zn": 2.74}, "neighbours": {"Ti": "12 Zn at 2.74 Å [cuboctahedron]", "Zn": "4 Ti at 2.74 Å and 8 Zn at 2.74 Å [cuboctahedron]"}, "shortest_distances_of_other_pairs_Å": {"Ti–Ti": 3.88}, "lowest_mixture_of_other_formulas": [{"formula": "TiZn2", "space_group": "P6_3/mmc", "share_of_atoms": 0.621, "formation_energy_eV_per_atom": -0.29, "structure_is_from": "the Materials Project"}, {"formula": "Ti5Zn39", "space_group": "C2/m", "share_of_atoms": 0.379, "formation_energy_eV_per_atom": -0.119, "structure_is_by_analogy": true}], "energy_above_that_mixture_meV_per_atom": 1}, "measured": ["Measured at an unlisted temperature: a = 3.932 Å (Transactions of the American Institute of Mining, Metallurgical and Petroleum Engineers 200, 219, 1954; COD 1527931). The relaxed volume is 4.1% smaller.", "Measured: volume 15.20 Å³/atom (diffraction)."], "structure": {"cell": {"a": 3.878}, "sites": [["Ti", "1a", 0, 0, 0], ["Zn", "3c", 0, 0.5, 0.5]], "relaxed_in": "r²SCAN", "before_relaxation": {"source": "a measured one from the Crystallography Open Database", "space_group": "Pm-3m", "cell": {"a": 3.932}, "sites": [["Ti", "1a", 0, 0, 0], ["Zn", "3c", 0, 0.5, 0.5]]}}, "notes_on_the_results": {"notes": ["Another structure of this formula, one from the Materials Project in space group P6_3/mmc, lies 4 meV per atom above the crystal, which counts as a tie, and has nearly the same volume.", "The relaxed crystal is itself among the listed phases, one from the Materials Project, and the Materials Project or the COD lists a sample in its space group.", "Only some starts reach its moments, and DFT often gives such a metal moments that the real one lacks, so this one's may not be real."]}, "run_times": {"relaxation_and_ground_state": ["r²SCAN single point, 11 runs: from 1 s (4 atoms, 9×9×9 k-mesh, light settings) to 68 s (8 atoms, 432 k-points, spin-polarised, light settings) on 4 vCPUs, summing to 2.9 min.", "r²SCAN relaxation, 2 runs (4 atoms, 3 steps): 8 s (686 k-points) and 27 s (3,456 k-points) on 4 vCPUs (Intel Xeon).", "r²SCAN single point with band energies (8 atoms, 9×9×9 k-mesh, bands at 72 k-points, spin-polarised): 15 s on 4 vCPUs (Intel Xeon 6975P-C).", "Together these used 15 vCPU-minutes."]}}